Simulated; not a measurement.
{"formula": "HfTiBiP", "space_group": "P-3m1", "property": "relaxed structure and formation energy", "method": {"name": "r²SCAN", "program": "dft", "known_error": "On compounds other than oxides and halides in our tests, it missed measured formation enthalpies by 0.06 eV per atom and volumes by 1.6% on average. Its competing phases and elements may have used any of our builds. Put on one zero, their energies agreed within 0.13 meV per atom in nine of ten, but about one magnetic run in fifty ended in another state."}, "notes": ["A learned potential took the relaxation's first steps, and DFT finished it. No distortion of lower symmetry was looked for, except any that an order of spins or orbitals brings, so the crystal may be unstable against one.", "The hull is built from a list of measured and predicted phases of these elements, in the same method. Most of those were relaxed by a learned potential and then loosely by DFT, which in a few left the potential's cell as it was.", "In our tests the cohesive energies of 22 transition metals missed by 0.4 eV per atom on average, and a compound carries its elements' errors in proportion.", "Without spin–orbit coupling, which lowers free atoms of Tl, Pb, Bi and Po, the cohesive energy is too high.", "The states at the Fermi level are averaged over about 0.1 eV.", "A label such as P1 counts that element's sites, in the structure's order.", "Our list of phases has no other structure of this formula, so none was compared."], "values": {"formation_energy_eV_per_atom": -0.876, "energy_above_hull_meV_per_atom": 35, "cohesive_energy_eV_per_atom": 5.05, "band_gap_eV": 0.0, "states_at_fermi_level_per_eV_per_atom": 0.29, "unenhanced_sommerfeld_coefficient_mJ_per_K2_per_mol_of_atoms": 0.68, "density_g_per_cm3": 9.66, "volume_Å3_per_atom": 20.03, "magnetic_order": "none", "formation_energy_with_spin_orbit_eV_per_atom": -0.866, "band_gap_with_spin_orbit_eV": 0.0, "states_at_fermi_level_with_spin_orbit_per_eV_per_atom": 0.27, "dimensions_of_bonding": 3, "is_polar": false, "nearest_neighbours_Å": {"Ti–P": 2.48, "Hf–P": 2.55, "Ti–Bi": 2.9}, "neighbours": {"Hf": "3 P at 2.55 Å, 3 Bi at 3.01 Å and 9 Hf (3 at 3.46 and 6 at 3.75 Å)", "Ti": "3 P at 2.48 Å, 3 Bi at 2.90 Å and 3 Ti at 3.23 Å", "Bi": "3 Ti at 2.90 Å and 3 Hf at 3.01 Å", "P1": "6 Hf at 2.55 Å [PHf₆ octahedron, angles 85 to 95°]", "P2": "6 Ti at 2.48 Å [PTi₆ octahedron, angles 81 to 99°]"}, "shortest_distances_of_other_pairs_Å": {"Bi–Bi": 3.75}, "lowest_mixture_of_other_formulas": [{"formula": "HfTiP", "space_group": "Pnma", "share_of_atoms": 0.75, "formation_energy_eV_per_atom": -1.214, "structure_is_from": "OQMD"}, {"formula": "Bi", "share_of_atoms": 0.25}], "energy_above_that_mixture_meV_per_atom": 35}, "structure": {"cell": {"a": 3.755, "c": 13.125}, "sites": [["Hf", "2d", "1/3", "2/3", 0.1026], ["Ti", "2d", "1/3", "2/3", 0.4088], ["Bi", "2d", "1/3", "2/3", 0.7383], ["P", "1a", 0, 0, 0], ["P", "1b", 0, 0, 0.5]], "relaxed_in": "r²SCAN", "before_relaxation": {"source": "a calculated one from the Open Quantum Materials Database", "space_group": "P-3m1", "cell": {"a": 3.755, "c": 13.212}, "sites": [["Hf", "2d", "1/3", "2/3", 0.1023], ["Ti", "2d", "1/3", "2/3", 0.4101], ["Bi", "2d", "1/3", "2/3", 0.7372], ["P", "1a", 0, 0, 0], ["P", "1b", 0, 0, 0.5]]}}, "notes_on_the_results": {"notes": ["The values with spin–orbit coupling rest on a further run, with no atom moved. All the others leave it out. The coupling's change in the states at the Fermi level is only rough, above all near a band's edge, since its tetrahedra aren't corrected for the bands' curvature.", "Through its 3 P, Hf shares edges with 3 Hf, and corners with 9 Hf (Hf–P–Hf 95 to 180°). Through its 3 P, Ti shares edges with 3 Ti, and corners with 9 Ti (Ti–P–Ti 99 to 180°). That count leaves out Bi.", "The formation energy is relative to hcp Hf, ω-Ti (lower in r²SCAN than its usual form), rhombohedral Bi and black P (measured enthalpies usually start from red P or else from white P, which lies higher).", "No lower state came from starting with parallel spins.", "It has no gap, as the valence and conduction bands overlap, by at least 0.60 eV.", "With spin–orbit coupling it has no gap, as the valence and conduction bands overlap by at least 0.51 eV. Without it there is none, as they overlap by at least 0.60 eV. The two overlaps come from different k-points, so a change in them needn't all be the coupling's."]}, "run_times": {"relaxation_and_ground_state": ["The learned potential PET-MAD, first guess at the structure, which DFT may not use (8 atoms): 11 s on 4 vCPUs (Intel Xeon).", "r²SCAN single point, 5 runs (8 atoms): from 7 s (225 k-points, spin-polarised, light settings) to 17 s (676 k-points) on 4 vCPUs, summing to 62 s.", "r²SCAN relaxation (8 atoms, 300 k-points, 5 steps): 5 s on 16 vCPUs (AMD EPYC).", "r²SCAN single point with band energies, 2 runs (8 atoms, 324 k-points): 5 s (bands at 165 k-points) and 10 s (bands at 577 k-points) on 16 vCPUs (AMD EPYC).", "r²SCAN single point with band energies (8 atoms, 324 k-points, bands at 30 k-points): 18 s on 4 vCPUs (Intel Xeon).", "r²SCAN single point with density of states (8 atoms, 144 k-points, 1,152-point k-mesh for the density of states): 23 s on 4 vCPUs (Intel Xeon).", "r²SCAN+SOC single point with density of states (8 atoms, 144 k-points, 1,152-point k-mesh for the density of states): 9 s on 16 vCPUs (AMD EPYC).", "r²SCAN+SOC single point with band energies (8 atoms, 144 k-points, bands at 12 k-points): 21 s on 16 vCPUs (Intel Xeon).", "Together these used 21 vCPU-minutes."]}}